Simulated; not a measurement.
{"formula": "Dy2Rh3Si5", "space_group": "C2/c", "property": "orbital make-up of the electronic states", "method": {"name": "r²SCAN, with Löwdin's projections of the states", "program": "our DFT code", "known_error": "In our tests on 61 crystals, our DFT code and VASP agreed within 0.05 eV on a centre and 1 point on a share nine times in ten, but another choice of orbitals often changes a share by 10 to 60% of itself, and typically moves a centre by 0.1 eV, or by 0.3 for an early metal's d and 0.7 for a metal's p."}, "notes": ["Our DFT code projects the states on free atoms' orbitals, made orthogonal by Löwdin's method, and our own script averages over energy, so counts and shares are approximate.", "A shell's centre is the mean energy of the middle 80% of its filled states, over all its element's atoms, and its marks are the means around their 10% and 90% points. Its count includes its share of the bonds, so a formally empty shell has one too.", "Energies are from the Fermi level, and states are counted down to −12 eV, or −17 for Dy 5d and Si 3p. A shell may have gaps between its marks, so its centre is a mean and needn't be a level. Weight in a distant band can pull a mark far out, and the centre too.", "Densities of states are of both spins, and are converged to about 5%, except beside narrow peaks and in dips. Those at the Fermi level are averaged over about 0.1 eV, so beside a steep edge they take in its tail.", "The rest of the states lies in shells that aren't named, such as most elements' outer s, or in no orbital, as between the atoms. Most metals' empty p shells aren't projected on, so their neighbours' counts and shares take in part of that weight.", "The d shell of Dy is wide enough to take in part of the neighbours' states, so its weight in the filled states and at the Fermi level can be too high.", "The remaining notes are on the crystal's structure and ground state.", "Dy is calculated as trivalent, with its 4f electrons held in the core, so their moment and levels are left out. Its PAW file is pslibrary's, regenerated with an added f projector that was set by agreement with VASP."], "values": {"filled_shells": {"Dy 5d": {"electrons_per_atom": 2.3, "centre_eV": -3.13, "lower_mark_eV": -8.3, "upper_mark_eV": -0.6}, "Rh 4d": {"electrons_per_atom": 8.4, "centre_eV": -3.65, "lower_mark_eV": -5.9, "upper_mark_eV": -1.7}, "Si 3p": {"electrons_per_atom": 2.7, "centre_eV": -4.17, "lower_mark_eV": -8.1, "upper_mark_eV": -1.1}}, "states_at_the_fermi_level_per_eV_per_atom": 0.37, "mean_states_per_eV_per_atom_in_ranges_from_the_fermi_level": {"−1.5 to 0 eV": 0.39, "−0.3 to 0 eV": 0.33, "0 to 0.3 eV": 0.39, "0 to 1.5 eV": 0.3}, "shares_at_the_fermi_level_percent": {"Rh 4d": 38, "Si 3p": 29, "Dy 5d": 23, "the rest": 10}, "states_at_the_fermi_level_per_eV_per_atom_of_its_element": {"Dy 5d": 0.44, "Rh 4d": 0.48, "Si 3p": 0.21}}, "structure": {"cell": {"a": 11.056, "b": 11.754, "c": 5.654, "beta": 118.2}, "sites": [["Dy", "8f", 0.2325, 0.1341, 0.2382], ["Rh", "4e", 0, 0.5021, 0.25], ["Rh", "8f", 0.1009, 0.1396, 0.6264], ["Si", "4e", 0, 0.0116, 0.25], ["Si", "4e", 0, 0.2759, 0.25], ["Si", "4e", 0, 0.7109, 0.25], ["Si", "8f", 0.1614, 0.3955, 0.1609]], "relaxed_in": "r²SCAN", "starting_structure": "a calculated one from the Materials Project"}, "ground_state": {"method": "r²SCAN", "program": "our DFT code", "energy_above_hull_meV_per_atom": 0, "magnetic_order_without_4f_moments": "none"}, "notes_on_the_results": {"notes": ["Within 1.5 eV of the Fermi level the density of states, per eV and atom and averaged over about 0.1 eV, is highest (0.54) at −1.25 eV. Within 1.5 eV of the Fermi level it is lowest (0.23) at +0.55 eV."]}, "run_times": {"this_property": ["Our DFT code, r²SCAN single point with density of states (20 atoms, 175 k-points, 1,053-point k-mesh for the density of states): 77 s on 16 vCPUs (AMD EPYC)."]}}